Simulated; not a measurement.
{"film": "amorphous InGaZnO₄ of low density (5.53 g/cm³)", "defect": "an added water molecule", "method": "Plane-wave PAW DFT in our DFT code, at the one k-point (¼, ¼, ¼) and at the film's own fixed lattice. r²SCAN found the structures, with the middle of a smooth cutoff at 330 eV in the searches and then at 540 eV. HSE06, DD-PBE0 and HISS are single points at those structures, at 510 eV. DD-PBE0 has 1/ε∞ = 0.292 of exact exchange, by the film's calculated ε∞, and HISS is a double range-separated hybrid. An even number of electrons was relaxed without spin, and then tested for a lower magnetic state in r²SCAN, but not in the hybrids. \"HSE06, relaxed\" is no single point, but has each structure converged again in HSE06. At each charge DFT relaxed starting structures about the site. Where a first round of those gave a form of the wanted sort, with an even number of electrons, a learned potential proposed more. The lowest form of that sort was taken, which needn't be the lowest in the cell. Where hops were searched, it then settled, step by step, into any lower minimum that it reaches with its charge kept, either over less than 0.2 eV or, if that minimum is no hop away, by a way no higher than its lowest hop. The film wasn't annealed about it. Only the neutral molecule was searched, whole or split into two hydroxyls. For those, each H in turn was also tried on every O within 6 Å of the chosen one, so they needn't be neighbours. The first starts lay within about 3.5 Å of the chosen O, and were followed wherever they relaxed to. No dispersion correction was added, which would lower a molecule's energy in the film. Its turning and rattling are treated as harmonic vibrations, which is crude in a wide void. A formation energy counts from the free molecule at rest. A site that has no such form, as one that traps nothing, has no value. Two sites that lead to one form count once. Each quantity is over the sites that have it in all the methods shown, if there are at least four, and a method that lacks over a fifth of its sites isn't shown. Any groups are by the metals about the defect's anion, or for a level or a filling about the O that was taken out.", "film's_making": "The film is modelled by 8 cubic, periodic and stoichiometric cells of 168 atoms, with no surface and no hydrogen of their own. A learned potential cooled each from a melt, at 10 K/ps from 1,900 to 700 K, in a swollen box that it then released, which left it less dense, with wider voids. r²SCAN relaxed the cells to zero pressure, though a cube keeps a shear stress of about 1 GPa, and aged them: it put a vacancy (neutral, and +2) or a proton at each O, or a hydride beside each metal atom, relaxed, undid that and relaxed again, and kept any form that was over 0.04 eV lower with no O–O or metal–metal bond. A wider search can still find lower ones. A sputtered or ALD film isn't made so, and its structure may differ.", "known_errors": {"levels": "At 30 sites of ten such defects in three compositions, r²SCAN's search was repeated with up to twice the starts and other random shakes. Of their 55 forms, 51 kept their energy within 0.05 eV. The other four differed by 0.3 to 0.5 eV (20 to 35% of r²SCAN's mean gap), two each way, so a search can miss a lower form. In cells four times as large, relaxed again in r²SCAN at the lower cutoff and with no new search, 55 formation energies moved by 0.13 eV, and 39 levels by 0.12 (root mean squares; both about 9% of that gap). Those of charged added O, of two holes and of two trapped electrons moved by up to 0.5. At the same structures, 16 r²SCAN levels differed in VASP by 0.04 eV, and 47 formation energies by 0.08 (root mean squares; 3 and 6% of that gap)."}, "lab_check": {"levels": "No energy or level of this defect in an amorphous film was compared with a measurement, so those and their trends with composition are unchecked. In crystals, the enthalpies of making Zn(OH)₂, GaOOH and In(OH)₃ from their metals' oxides and water vapour were compared with measured ones, at 298 K and with r²SCAN's harmonic modes. HSE06's were 20% off (0.14 eV for each H₂O; a root mean square), within our bar of 0.2 eV, DD-PBE0's 19%, HISS's 18% and r²SCAN's 6%. HSE06's changes between metals were off by 97% of the measured changes (0.2 eV), which misses our bar of 50%, mostly as it binds GaOOH's water too weakly. The other hybrids' were about as far off, and r²SCAN's by 25%."}, "density_g/cm³": 5.53, "sites": "8 in 8 cells, each an O that was chosen beside its cell's widest void", "of_which_are_in_a_lower_form_of_their_cell,_to_which_the_defect_led,_and_needn't_be_typical": 1, "mean_gap_eV": {"r²SCAN": 1.38, "HSE06": 2.53, "DD-PBE0": 3.64, "HISS": 3.42, "HSE06, relaxed": 2.6}, "the formation energy at charge 0, as two hydroxyls, in eV": {"sites": 8, "mean": {"r²SCAN": -1.42, "HSE06": -1.12, "DD-PBE0": -1.17, "HISS": -1.3, "HSE06, relaxed": -1.11}, "standard_deviation": {"r²SCAN": 0.31, "HSE06": 0.34, "DD-PBE0": 0.37, "HISS": 0.46, "HSE06, relaxed": 0.35}, "least": {"r²SCAN": -1.9, "HSE06": -1.69, "DD-PBE0": -1.78, "HISS": -2.04, "HSE06, relaxed": -1.71}, "most": {"r²SCAN": -0.95, "HSE06": -0.64, "DD-PBE0": -0.68, "HISS": -0.77, "HSE06, relaxed": -0.63}}, "the formation energy at charge 0, as a whole molecule, in eV": {"sites": 8, "mean": {"r²SCAN": -0.99, "HSE06": -0.71, "DD-PBE0": -0.73, "HISS": -0.78, "HSE06, relaxed": -0.7}, "standard_deviation": {"r²SCAN": 0.18, "HSE06": 0.19, "DD-PBE0": 0.19, "HISS": 0.17, "HSE06, relaxed": 0.19}, "least": {"r²SCAN": -1.32, "HSE06": -1.08, "DD-PBE0": -1.06, "HISS": -1.04, "HSE06, relaxed": -1.05}, "most": {"r²SCAN": -0.81, "HSE06": -0.53, "DD-PBE0": -0.54, "HISS": -0.55, "HSE06, relaxed": -0.53}}, "the energy of the lowest two hydroxyls over the lowest whole molecule's, in eV": {"sites": 8, "mean": {"r²SCAN": -0.43, "HSE06": -0.41, "DD-PBE0": -0.44, "HISS": -0.52, "HSE06, relaxed": -0.41}, "standard_deviation": {"r²SCAN": 0.29, "HSE06": 0.37, "DD-PBE0": 0.39, "HISS": 0.48, "HSE06, relaxed": 0.37}, "least": {"r²SCAN": -1.04, "HSE06": -1.16, "DD-PBE0": -1.24, "HISS": -1.5, "HSE06, relaxed": -1.18}, "most": {"r²SCAN": -0.12, "HSE06": -0.01, "DD-PBE0": -0.01, "HISS": 0.01, "HSE06, relaxed": 0.0}}}